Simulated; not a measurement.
{"formula": "Sr2YCu2CoO7", "space_group": "Ima2", "property": "electric field gradients and quadrupole couplings", "method": {"name": "r²SCAN+U (U = 2.3 eV on Co)", "program": "dft", "known_error": "In our tests on 74 crystals, none a known magnet or with a U, 83 quadrupole couplings lay typically 10% from the measured ones, but small ones can be far off, and in four salts with nearly degenerate d orbitals Fe's Mössbauer splittings were mostly 1.6 to 3 times too large."}, "notes": ["The gradients are for atoms at rest. Vzz is the tensor's principal value of largest size. A coupling is the size of eQVzz/h, for the isotope's tabulated quadrupole moment Q (Stone, IAEA, INDC(NDS)-0833, 2021). A site's number counts its element's sites in the structure's order.", "The gradients are those of the magnetic state, whose order, uneven filling of the orbitals or slight distortion can give a site a gradient or an asymmetry that the structure's symmetry forbids. Where it makes a site's atoms differ, the largest is given. An NQR line leaves out the hyperfine field of that order, which would split it.", "The remaining notes are on the crystal's structure and ground state.", "r²SCAN binds monovalent Cu in oxides too weakly against divalent Cu and the metal, by about 0.1 eV for each Cu atom in our test against measurement. So it makes Cu₂O unstable against CuO and Cu, though the real one is stable.", "r²SCAN+U can choose the wrong magnetic order, or give one to a crystal that really has none."], "caution": "The crystal's structure or ground state is in some doubt; see the notes after the results.", "values": {"sites": {"Sr": {"Vzz_1e21_V_per_m2": -4.38, "asymmetry": 0.35, "isotope": "87Sr", "quadrupole_coupling_size_MHz": 32.3, "highest_NQR_line_MHz": 5.33}, "Y": {"Vzz_1e21_V_per_m2": -2.85, "asymmetry": 0.04}, "Cu": {"Vzz_1e21_V_per_m2": -6.73, "asymmetry": 0.03, "Vzz_axis": "along a", "isotope": "63Cu", "quadrupole_coupling_size_MHz": 35.8, "highest_NQR_line_MHz": 17.9}, "Co": {"Vzz_1e21_V_per_m2": -8.09, "asymmetry": 0.58, "isotope": "59Co", "quadrupole_coupling_size_MHz": 82.1, "highest_NQR_line_MHz": 17.0}, "O1": {"Vzz_1e21_V_per_m2": 5.7, "asymmetry": 0.43, "isotope": "17O", "quadrupole_coupling_size_MHz": 3.53, "highest_NQR_line_MHz": 1.02}, "O2": {"Vzz_1e21_V_per_m2": 9.96, "asymmetry": 0.22, "isotope": "17O", "quadrupole_coupling_size_MHz": 6.17, "highest_NQR_line_MHz": 1.83}, "O3": {"Vzz_1e21_V_per_m2": 10.0, "asymmetry": 0.23, "isotope": "17O", "quadrupole_coupling_size_MHz": 6.21, "highest_NQR_line_MHz": 1.84}, "O4": {"Vzz_1e21_V_per_m2": 3.75, "asymmetry": 0.15, "isotope": "17O", "quadrupole_coupling_size_MHz": 2.32, "highest_NQR_line_MHz": 0.693}}}, "structure": {"cell": {"a": 22.829, "b": 5.439, "c": 5.384}, "sites": [["Sr", "8c", 0.1514, 0.0094, 0], ["Y", "4a", 0, 0, 0.0011], ["Cu", "8c", 0.0716, 0.5001, 0.0016], ["Co", "4b", 0.25, 0.5609, 0.9625], ["O", "4b", 0.25, 0.6146, 0.6078], ["O", "8c", 0.062, 0.2466, 0.2484], ["O", "8c", 0.0647, 0.7475, 0.2543], ["O", "8c", 0.1745, 0.0335, 0.516]], "relaxed_in": "r²SCAN+U (U = 2.3 eV on Co)", "starting_structure": "a calculated one from the Materials Project"}, "ground_state": {"method": "r²SCAN+U", "program": "dft", "energy_above_hull_meV_per_atom": 9, "magnetic_order": "antiferromagnetic"}, "notes_on_the_results": {"notes": ["Among the atoms of Cu, Vzz lies along 4 different directions.", "By Löwdin's projections, Cu's d orbitals hold 9.33 electrons, and dxy + dx²−y² − (dxz + dyz)/2 − dz² is −0.49, with z along the axis of Vzz. These counts move charge from anions to cations, so they compare only between sites with like neighbours, and to about 0.03 electron. A positive imbalance makes Vzz more positive, but uneven p orbitals, which aren't counted, often outweigh it.", "The remaining notes are on the crystal's structure and ground state.", "The electrons with a U may settle in several states, and this is the lowest that a search found in this cell.", "The crystal has moments on Cu, which has no U, and in our tests on such compounds the gap in r²SCAN+U was typically a third of HSE06's."]}, "run_times": {"this_property": ["r²SCAN+U single point with electric field gradients (26 atoms, 147 k-points, spin-polarised): 1.9 min on 16 vCPUs (AMD EPYC).", "r²SCAN+U single point (26 atoms, 147 k-points, spin-polarised): 1.9 min on 16 vCPUs (AMD EPYC).", "Together these used 62 vCPU-minutes."]}}